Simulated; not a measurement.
{"material": "amorphous Ge₄₀S₆₀", "family": "infrared chalcogenide glasses", "design": {"base": "S", "second": "Ge", "second_percent": 40, "third": null, "third_percent": 0, "fourth": null, "fourth_percent": 0}, "nominal_atomic_percent": {"Ge": 40.0, "S": 60.0}, "method": "One cell of this glass, which learned potentials quenched from the melt and DFT then relaxed. One cell's values scatter about the glass's. The melts were cooled under a load, which was chosen to bring six trial glasses near their measured densities. So fast a quench leaves more disorder than a real glass has, and the composition may really crystallise or unmix. VASP then calculated the cells in r²SCAN+rVV10 at one k-point, without spin. A cell counts as relaxed if no force is over 0.15 eV/Å. A learned potential proposes how the ions follow a strain or a field, and directions in which it slides are pinned. That can leave one cell's modulus a fifth too high. The moduli are Voigt's averages, an upper bound. Neighbours are counted within 0.4 Å of the sum of their covalent radii but not across four-membered rings, and their means are over the atoms. The mean bond length averages each kind of bond's median. The formation energy is from the elements' crystals and molecules, whose runs had their own cutoff and k-meshes, with no correction. The electrons' responses are plain r²SCAN's. The spectrum is of independent electrons on a finer mesh, with the empty bands raised by HSE06's shift. Tauc's line is fitted where α is 100,000 to 400,000 per cm. The index is at 1550 nm, from that spectrum alone. The index leaves out the defects' absorption, below the Tauc gap or under 0.25 eV in r²SCAN. A nearly gapless cell's index can be a fifth from the others'.", "check_against_measurements": {"summary": "Against measurements on chalcogenide films and glasses, this method's mean error, and its root-mean-square error in a change, were: density 3% low and 4% (32 cases, and 1 with no value); Young's modulus 14% low and 20% (32 cases); index 7% high and 11% (18 cases); dielectric constant κ 4% high and 24% (8 cases, and 2 with no value); Tauc gap 22% low and 29% (27 cases). Over amorphous materials of all sorts, they were 1% high and 2% for 50 bond lengths, and 1% high and 13% for 53 coordination numbers. Between like materials the Tauc gap did no better than predicting no change. There were too few cases to judge dielectric constant κ. No formation energy or thermal conductivity was compared.", "properties": {"density": {"bar": "met", "least_change_taken_as_resolved": "10%"}, "Young's modulus": {"bar": "missed, with an error in a change of 20%, against a bar of 13% and 44% for predicting no change", "least_change_taken_as_resolved": "22%"}, "refractive index": {"bar": "missed, with an error in a change of 11%, against a bar of 3.5% and 22% for predicting no change", "least_change_taken_as_resolved": "13%"}, "mean bond length": {"bar": "missed, with an error in a change of 2.7% among films, against a bar of 2% and 22% for predicting no change", "least_change_taken_as_resolved": "4%"}, "mean coordination number": {"bar": "missed, with an error in a change of 13% (15% among films), against a bar of 10% and 69% for predicting no change", "least_change_taken_as_resolved": "17%"}}, "failed": {"Tauc gap, between like materials": "an error in a change of 29%, against a bar of 9% and 24% for predicting no change"}}, "atoms_in_the_cell": {"Ge": 40, "S": 60}, "density_g_per_cm3": 3.175, "youngs_modulus_gpa": 27.326, "mean_coordination": 2.78, "mean_bond_length_angstrom": 2.279, "formation_energy_ev_per_atom": -0.244, "static_dielectric_constant": 10.305, "refractive_index": 2.473, "tauc_gap_ev": 1.501, "bulk_modulus_gpa": 19.586, "shear_modulus_gpa": 10.78, "electronic_dielectric_constant": 6.052, "hse06_gap_between_levels_at_gamma_ev": 1.736, "failures": [], "structure_from_the_learned_potential": {"cubic_cell_side_angstrom": 13.574, "positions_angstrom": {"Ge": [[3.692, 12.903, 3.89], [7.684, 8.474, 4.792], [8.263, 0.03, 9.152], [2.204, 5.452, 6.114], [8.915, 5.035, 4.152], [0.416, 10.539, 10.781], [11.312, 9.058, 12.285], [7.959, 6.05, 9.714], [4.65, 13.545, 7.209], [13.018, 1.951, 0.659], [6.585, 12.797, 12.068], [1.767, 13.31, 0.299], [7.154, 9.098, 12.534], [2.129, 2.162, 8.249], [10.748, 11.164, 3.201], [4.296, 5.404, 2.268], [5.997, 10.678, 5.789], [8.536, 13.476, 1.346], [4.554, 7.865, 13.465], [9.555, 0.986, 5.926], [5.528, 5.6, 4.709], [0.234, 12.81, 3.389], [12.684, 9.211, 8.166], [9.606, 3.248, 1.285], [12.347, 5.552, 4.583], [3.761, 2.607, 1.313], [9.142, 1.507, 12.094], [1.612, 3.145, 11.81], [5.764, 4.182, 8.997], [2.297, 2.681, 4.464], [10.196, 8.111, 10.24], [3.774, 10.48, 12.382], [11.005, 2.614, 8.586], [0.373, 11.166, 7.399], [12.199, 7.633, 1.977], [3.21, 4.278, 9.092], [12.815, 12.717, 5.792], [0.665, 8.417, 5.188], [6.937, 2.022, 8.276], [10.046, 8.978, 2.199]], "S": [[3.943, 4.05, 5.71], [1.876, 10.035, 6.171], [10.044, 13.46, 13.305], [0.525, 4.037, 5.598], [2.367, 4.018, 2.406], [13.332, 0.31, 12.824], [4.441, 12.387, 11.481], [0.913, 1.204, 2.348], [12.759, 7.602, 6.649], [6.814, 4.646, 10.965], [11.424, 2.269, 2.16], [9.027, 12.597, 3.315], [3.0, 6.71, 0.869], [11.357, 11.076, 5.361], [8.974, 2.879, 7.479], [6.823, 12.223, 0.626], [6.269, 1.179, 6.275], [5.374, 3.986, 0.809], [4.574, 9.938, 0.8], [6.596, 7.06, 13.464], [9.134, 6.905, 5.413], [9.078, 5.323, 1.907], [8.199, 10.325, 5.893], [4.59, 1.152, 2.823], [7.906, 8.28, 10.297], [2.876, 4.866, 11.26], [5.194, 11.436, 7.717], [11.999, 1.121, 6.477], [0.111, 3.862, 13.295], [9.217, 12.74, 7.413], [2.846, 13.518, 5.864], [5.695, 11.963, 3.973], [7.06, 3.883, 4.489], [4.076, 0.979, 9.065], [4.225, 8.567, 11.32], [3.06, 1.689, 12.946], [0.273, 8.479, 9.955], [2.139, 11.616, 2.962], [10.192, 0.908, 10.166], [7.868, 1.961, 1.831], [10.675, 3.898, 4.843], [9.84, 3.52, 12.643], [10.199, 5.903, 9.736], [12.654, 5.518, 2.265], [9.576, 9.654, 0.045], [12.78, 7.788, 13.354], [7.868, 8.62, 2.581], [7.898, 11.845, 10.544], [0.782, 2.007, 10.132], [6.905, 1.442, 11.867], [5.484, 8.55, 5.296], [1.261, 11.986, 9.293], [1.56, 10.64, 12.697], [10.507, 9.478, 8.535], [6.841, 5.795, 7.82], [2.487, 6.219, 8.148], [11.982, 11.084, 11.597], [13.486, 9.089, 3.174], [2.27, 6.993, 4.541], [12.331, 12.055, 1.896]]}}, "structure_relaxed_by_dft": {"cubic_cell_side_angstrom": 13.619, "positions_angstrom": {"Ge": [[3.692, 12.923, 3.911], [7.752, 8.55, 4.819], [8.392, 0.028, 9.224], [2.231, 5.445, 6.085], [8.964, 5.075, 4.213], [0.392, 10.509, 10.719], [11.285, 9.14, 12.249], [7.999, 6.084, 9.734], [4.647, 13.579, 7.249], [13.039, 2.017, 0.606], [6.586, 12.829, 12.186], [1.603, 13.355, 0.214], [7.092, 9.155, 12.478], [2.15, 2.174, 8.278], [10.81, 11.163, 3.114], [4.321, 5.401, 2.235], [6.015, 10.712, 5.831], [8.553, 13.501, 1.452], [4.585, 7.873, 13.507], [10.32, 1.07, 6.305], [5.563, 5.624, 4.666], [0.182, 12.783, 3.364], [12.689, 9.245, 8.051], [9.619, 3.243, 1.384], [12.427, 5.564, 4.553], [3.771, 2.572, 1.323], [9.101, 1.484, 12.226], [1.674, 3.173, 11.842], [5.851, 4.087, 9.027], [2.336, 2.643, 4.433], [10.196, 8.225, 10.205], [3.759, 10.497, 12.415], [10.908, 2.97, 9.04], [0.233, 11.277, 7.264], [12.209, 7.673, 1.903], [3.293, 4.26, 9.106], [12.492, 12.896, 5.726], [0.652, 8.436, 5.103], [7.106, 1.999, 8.269], [10.043, 9.03, 2.097]], "S": [[3.99, 4.066, 5.654], [1.8, 10.055, 6.097], [10.031, 13.49, 13.44], [0.556, 4.013, 5.579], [2.394, 4.017, 2.416], [13.217, 0.402, 12.768], [4.427, 12.433, 11.584], [0.898, 1.142, 2.191], [12.793, 7.565, 6.546], [6.942, 4.608, 10.977], [11.508, 2.325, 2.192], [9.173, 12.673, 3.403], [3.017, 6.696, 0.823], [11.52, 10.845, 5.192], [9.002, 2.918, 7.467], [6.83, 12.236, 0.714], [6.312, 1.102, 6.328], [5.384, 3.953, 0.79], [4.531, 9.949, 0.805], [6.638, 7.096, 13.496], [9.198, 6.969, 5.435], [9.046, 5.327, 1.966], [8.239, 10.425, 5.9], [4.601, 1.173, 2.89], [7.887, 8.33, 10.266], [3.0, 4.854, 11.279], [5.161, 11.443, 7.742], [12.137, 1.629, 7.678], [0.158, 3.929, 13.311], [9.431, 12.79, 7.523], [2.832, 13.525, 5.886], [5.705, 11.997, 4.013], [7.107, 3.923, 4.579], [4.002, 0.903, 9.12], [4.351, 8.608, 11.346], [3.06, 1.662, 13.005], [0.103, 8.448, 9.911], [2.199, 11.701, 2.84], [10.185, 0.953, 10.349], [7.894, 1.948, 1.971], [10.735, 3.957, 4.919], [9.816, 3.506, 12.789], [10.248, 6.015, 9.808], [12.581, 5.54, 2.2], [9.532, 9.704, 13.571], [12.707, 7.789, 13.298], [7.883, 8.626, 2.587], [7.874, 11.899, 10.61], [0.815, 2.05, 10.163], [6.854, 1.436, 12.025], [5.55, 8.552, 5.33], [1.246, 11.918, 9.234], [1.534, 10.521, 12.654], [10.488, 9.496, 8.431], [6.838, 5.802, 7.873], [2.542, 6.201, 8.131], [12.031, 11.141, 11.58], [0.026, 9.054, 3.018], [2.28, 6.989, 4.508], [12.38, 11.997, 1.758]]}}, "run_times": ["melt and quench on a learned NEP in LAMMPS, and an anneal on PET-MAD-S 1.6, 6 runs (100 atoms): 980 to 1,193 s each on 4 vCPUs (AMD EPYC).", "r²SCAN+rVV10 relaxation in VASP, 6 runs (100 atoms): 338 to 1,505 s each on 16 vCPUs (AMD EPYC, Intel Xeon).", "r²SCAN response to a field in VASP, 4 runs (100 atoms): 1,315 to 2,049 s each on 16 vCPUs (AMD EPYC, Intel Xeon).", "r²SCAN+rVV10 force constants in VASP, 4 runs (100 atoms): 537 to 907 s each on 16 vCPUs (AMD EPYC, Intel Xeon).", "r²SCAN+rVV10 elastic constants in VASP, 5 runs (100 atoms): 734 to 1,054 s each on 16 vCPUs (AMD EPYC, Intel Xeon).", "HSE06 levels in VASP, 4 runs (100 atoms): 111 to 272 s each on 16 vCPUs (AMD EPYC).", "r²SCAN optical spectrum in VASP, 4 runs (100 atoms): 460 to 781 s each on 16 vCPUs (AMD EPYC, Intel Xeon).", "r²SCAN+rVV10 elastic constants in VASP, with no result: 1,300 s on 16 vCPUs (AMD EPYC)."]}